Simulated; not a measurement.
{"formula": "CaMgAl", "space_group": "Amm2", "property": "plasma frequency and Fermi velocity", "method": {"name": "r²SCAN", "program": "The DFT code and BoltzTraP2 26.3.1", "known_error": "In our tests on 28 metals, its plasma frequencies missed the measured ones by 13% in the median and were mostly too high, most of all in the magnets Fe and FeSn, at 1.7 and 2.6 times the measured."}, "notes": ["BoltzTraP2 interpolated the bands from 2287 irreducible k-points. The sums over the Fermi surface are at 300 K, without spin–orbit coupling. The plasma frequency is Drude's, unscreened. All electrons are taken to have one mean free path λ, which isn't calculated. Correlations that make electrons heavier are left out."], "values": {"plasma_frequency_eV": 3.58, "rms_fermi_velocity_1e5_m_per_s": 4.98, "resistivity_times_mean_free_path_1e-16_ohm_m2": 20.7, "lowest_plasma_frequency_eV": 2.7, "highest_plasma_frequency_eV": 4.14, "resistivity_times_mean_free_path_along_best_axis_1e-16_ohm_m2": 16.5, "resistivity_times_mean_free_path_along_worst_axis_1e-16_ohm_m2": 29.9}, "structure": {"cell": {"a": 9.568, "b": 5.933, "c": 10.277}, "sites": [["Ca", "4c", 0.1944, 0, 0], ["Ca", "4c", 0.3237, 0, 0.3353], ["Mg", "4c", 0.2613, 0, 0.6633], ["Mg", "4d", 0, 0.2464, 0.2514], ["Al", "2a", 0, 0, 0.4962], ["Al", "2b", 0.5, 0, 0.8401], ["Al", "4e", 0.5, 0.2396, 0.0803]], "relaxed_in": "r²SCAN", "starting_structure": "a calculated one from the Alexandria database"}, "ground_state": {"method": "r²SCAN", "program": "dft", "energy_above_hull_meV_per_atom": 26, "magnetic_order": "none"}, "notes_on_the_results": {"notes": ["The plasma frequency is 4.14 eV along c, 3.73 along b and 2.70 along a, with a root mean square of 3.58. On their own k-mesh, these sums have 0.48 states per eV and atom at the Fermi level.", "The resistivity times λ is 16.5 × 10⁻¹⁶ Ω m² along c, 19.7 along b and 29.9 along a, with a harmonic mean of 20.7."]}, "run_times": {"this_property": ["r²SCAN single point with band energies, 9 runs (12 atoms, 180 k-points): from 13 s (bands at 55 k-points) to 94 s (bands at 2,287 k-points) on 16 vCPUs (AMD EPYC), summing to 4.9 min.", "BoltzTraP2, band interpolation and Boltzmann transport, 5 runs (12 atoms): from 4 s (7 bands, 55 irreducible k-points) to 27 s (8 bands, 2,287 irreducible k-points) on 4 vCPUs (AMD EPYC), summing to 47 s.", "Together these used 82 vCPU-minutes."]}}